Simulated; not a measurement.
{"formula": "ThPoSe", "space_group": "Pnma", "property": "Bader charges", "method": {"name": "r²SCAN+rVV10, with Bader's analysis of the density", "program": "our DFT code", "known_error": "In our tests on over 100 crystals, our DFT code's and VASP's mean charges of an element differed by 0.01 e in the median, and by about 0.3 e at most, in perchlorates, where our DFT code's match a calculation with all the electrons."}, "notes": ["A Bader charge is not an oxidation state: in a salt it's usually smaller, and in an alloy it also counts how the atoms share the space.", "Our own script averages the atoms' charges, and gives any maximum of the density on a bond between two like atoms of a non-metal or metalloid to those atoms.", "The values leave out spin–orbit coupling.", "The remaining notes are on the crystal's structure and ground state.", "Nearly all the compounds of Po from which the hull is built are copies of like elements' compounds, so a missing competing phase is likelier than usual.", "Without spin–orbit coupling, the gap in r²SCAN+rVV10 of a compound of Pb, Bi or Po can be far wider than the real one, as it is in PbTe and Bi₂Te₃.", "With spin–orbit coupling a gap in r²SCAN+rVV10 is usually too narrow, so it needn't be nearer the real one than the gap without."], "structure": {"cell": {"a": 8.134, "b": 4.593, "c": 9.37}, "sites": [["Th", "4c", 0.2157, 0.25, 0.1258], ["Po", "4c", 0.4704, 0.25, 0.839], ["Se", "4c", 0.3542, 0.25, 0.4311]], "relaxed_in": "r²SCAN+rVV10", "starting_structure": "a guess, made by putting other elements into another crystal's structure, with its cell estimated from like compounds, by learned potentials and a fit to DFT's volumes"}, "values": {"mean_charges_e": {"Th": 2.07, "Po": -0.92, "Se": -1.16}, "mean_basin_volumes_Å3": {"Th": 22.6, "Po": 37.4, "Se": 27.5}}, "ground_state": {"method": "r²SCAN+rVV10", "program": "our DFT code", "energy_above_hull_meV_per_atom": 0, "magnetic_order": "none"}, "notes_on_the_results": {"notes": ["The remaining notes are on the crystal's structure and ground state.", "Spin–orbit coupling takes the ground state's density of states at the Fermi level from 0.00 to 0.06 per eV per atom."]}, "run_times": {"this_property": ["Our DFT code, r²SCAN+rVV10 single point with Bader charges (12 atoms, 108 k-points): 37 s on 4 vCPUs (Intel Xeon)."]}}